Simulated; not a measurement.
{"formula": "VBO4", "space_group": "I-4", "property": "Bader charges", "method": {"name": "r²SCAN, with Bader's analysis of the density", "program": "our DFT code", "known_error": "In our tests on over 100 crystals, our DFT code's and VASP's mean charges of an element differed by 0.01 e in the median, and by about 0.3 e at most, in perchlorates, where our DFT code's match a calculation with all the electrons."}, "notes": ["A Bader charge is not an oxidation state: in a salt it's usually smaller, and in an alloy it also counts how the atoms share the space.", "Our own script averages the atoms' charges, and gives any maximum of the density on a bond between two like atoms of a non-metal or metalloid to those atoms.", "The remaining notes are on the crystal's structure and ground state.", "In our tests on thirteen oxides of pentavalent V, the gap in r²SCAN was from 13% narrower than the measured one to 30% wider, and more often wider."], "caution": "The crystal's structure or ground state is in some doubt; see the notes after the results.", "structure": {"cell": {"a": 4.823, "c": 7.226}, "sites": [["V", "2a", 0, 0, 0], ["B", "2c", 0, 0.5, 0.25], ["O", "8g", 0.0997, 0.2727, 0.1342]], "relaxed_in": "r²SCAN", "starting_structure": "a calculated one from the Materials Project"}, "values": {"mean_charges_e": {"V": 2.35, "B": 2.46, "O": -1.2}, "mean_basin_volumes_Å3": {"V": 7.7, "B": 1.1, "O": 17.2}}, "ground_state": {"method": "r²SCAN", "program": "our DFT code", "energy_above_hull_meV_per_atom": 15, "magnetic_order": "none"}, "notes_on_the_results": {"notes": ["The basins leave out 7% of the cell, where the density is under 0.001 electrons per bohr³.", "The remaining notes are on the crystal's structure and ground state.", "Learned potentials relaxed some other structures of this formula and put them higher, and DFT didn't calculate them, so one may still be lower."]}, "run_times": {"this_property": ["Our DFT code, r²SCAN single point with Bader charges (6 atoms, 432 k-points): 9 s on 4 vCPUs (AMD EPYC)."]}}